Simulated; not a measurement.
{"formula": "KCa(NH2)3", "space_group": "P2_1/c", "property": "dielectric response", "method": {"name": "r²SCAN perturbation theory, at 0 K", "program": "dft"}, "notes": ["Harmonic stretches of bonds to H lie several per cent above the real ones.", "Any group that turns in the real crystal, and would add to the static permittivity, is held here in one orientation.", "The indices and the reflectance, at normal incidence, hold well below the gap and above the vibrations, and the polarisability is by Clausius and Mossotti's relation. A single permittivity is a mean over directions, and the single index and the reflectance follow from the mean electronic permittivity. The principal indices are listed lowest first, and the birefringence is their spread.", "Tensors have x along a and y in the plane of a and b, and a Born tensor is that of the atom at its site's listed position, with a row for each direction of the field. An element's sites are numbered in the structure's order.", "The listed frequencies are harmonic, at Γ and transverse, with each degenerate set given once. Stability away from Γ wasn't calculated.", "The remaining notes are on the crystal's structure and ground state.", "The gap in r²SCAN is typically 20 to 30% too narrow, by our tests."], "caution": "Some of these results are doubtful; see the notes after them.", "values": {"static_permittivity": 9.01, "electronic_permittivity": 2.72, "ionic_permittivity": 6.29, "refractive_index": 1.65, "principal_refractive_indices": [1.609, 1.611, 1.722], "birefringence": 0.113, "reflectance_below_the_gap": 0.06, "electronic_polarisability_Å3_per_formula_unit": 10.5, "static_permittivity_tensor": [[7.72, 0, -1.58], [0, 9.44, 0], [-1.58, 0, 9.87]], "electronic_permittivity_tensor": [[2.62, 0, -0.1], [0, 2.6, 0], [-0.1, 0, 2.94]], "born_charges_e": [{"site": "K", "mean": 1.13, "tensor": [[1.18, 0.03, 0.05], [0.04, 1.18, 0.03], [0.03, 0.02, 1.04]]}, {"site": "Ca", "mean": 2.13, "tensor": [[2.04, 0.06, -0.21], [0.05, 1.94, 0.04], [-0.22, 0.03, 2.4]]}, {"site": "N1", "mean": -1.26, "tensor": [[-1.12, -0.13, 0.01], [-0.11, -1.04, -0.22], [0.06, -0.26, -1.62]]}, {"site": "N2", "mean": -1.3, "tensor": [[-1.05, -0.02, 0.33], [-0.08, -1.34, 0.1], [0.32, 0.12, -1.5]]}, {"site": "N3", "mean": -1.3, "tensor": [[-1.17, -0.12, 0.07], [-0.1, -1.0, 0.02], [0.09, 0.07, -1.75]]}, {"site": "H1", "mean": 0.1, "tensor": [[0.09, -0.15, 0.12], [-0.14, -0.01, 0.2], [0.13, 0.19, 0.22]]}, {"site": "H2", "mean": 0.1, "tensor": [[-0.09, -0.14, -0.03], [-0.11, 0.11, -0.02], [-0.05, -0.04, 0.27]]}, {"site": "H3", "mean": 0.08, "tensor": [[-0.11, -0.01, -0.24], [0, 0.21, -0.05], [-0.22, -0.08, 0.13]]}, {"site": "H4", "mean": 0.12, "tensor": [[-0.11, -0.12, -0.03], [-0.09, 0.16, -0.04], [-0.04, -0.03, 0.3]]}, {"site": "H5", "mean": 0.14, "tensor": [[0.18, 0.05, -0.03], [0.04, 0, -0.08], [-0.05, -0.03, 0.24]]}, {"site": "H6", "mean": 0.08, "tensor": [[0.15, 0.11, -0.05], [0.1, -0.2, -0.02], [-0.05, -0.04, 0.28]]}], "infrared_active_frequencies_cm-1": [66, 69, 84, 99, 108, 110, 117, 131, 141, 151, 168, 179, 184, 206, 218, 219, 246, 246, 254, 257, 274, 281, 282, 290, 299, 299, 330, 336, 345, 353, 357, 373, 393, 442, 465, 477, 494, 530, 543, 553, 553, 587, 613, 651, 674, 1526, 1532, 1547, 1551, 1565, 1576, 3391, 3391, 3394, 3395, 3398, 3398, 3469, 3469, 3474, 3474, 3481, 3481], "permittivity_that_each_adds": [0.21, 1.07, 1.01, 0.13, 0.03, 0.31, 0.03, 0.12, 0.48, 0.02, 0.04, 0.18, 0.01, 0.08, 0.02, 0.05, 0.02, 1.11, 0.0, 0.04, 0.0, 0.01, 0.03, 0.16, 0.13, 0.07, 0.3, 0.12, 0.0, 0.01, 0.04, 0.16, 0.07, 0.01, 0.0, 0.03, 0.0, 0.01, 0.02, 0.09, 0.0, 0.06, 0.0, 0.01, 0.0, 0.0, 0.0, 0.0, 0.0, 0.0, 0.0, 0.0, 0.0, 0.0, 0.0, 0.0, 0.0, 0.0, 0.0, 0.0, 0.0, 0.0, 0.0], "other_optical_frequencies_cm-1": [37, 48, 50, 67, 70, 81, 92, 105, 120, 131, 145, 150, 152, 166, 171, 191, 195, 215, 216, 240, 244, 246, 258, 269, 277, 290, 297, 300, 302, 336, 346, 346, 372, 379, 385, 406, 418, 446, 470, 504, 532, 538, 573, 579, 586, 622, 647, 653, 1528, 1533, 1537, 1542, 1567, 1572, 3391, 3392, 3393, 3394, 3398, 3399, 3469, 3469, 3475, 3475, 3481, 3481], "highest_polar_longitudinal_frequency_cm-1": 3481}, "structure": {"cell": {"a": 6.638, "b": 11.503, "c": 6.643, "beta": 107.51}, "sites": [["K", "4e", 0.2485, 0.088, 0.1132], ["Ca", "4e", 0.3389, 0.7382, 0.5857], ["N", "4e", 0.0917, 0.6644, 0.7643], ["N", "4e", 0.303, 0.5895, 0.3132], ["N", "4e", 0.4011, 0.1711, 0.567], ["H", "4e", 0.0557, 0.5921, 0.8355], ["H", "4e", 0.0462, 0.2106, 0.7732], ["H", "4e", 0.1453, 0.5902, 0.2318], ["H", "4e", 0.2477, 0.1626, 0.5658], ["H", "4e", 0.3457, 0.5088, 0.2773], ["H", "4e", 0.4468, 0.0863, 0.5638]], "relaxed_in": "r²SCAN", "starting_structure": "a calculated one from the Materials Project"}, "ground_state": {"method": "r²SCAN", "program": "dft", "energy_above_hull_meV_per_atom": 0, "magnetic_order": "none"}, "notes_on_the_results": {"notes": ["Of the 6.29 that the ions add to the mean permittivity, 1.11 comes from the vibration at 246 cm⁻¹ (kinetic energy 51% N and 42% Ca), 1.07 from that at 69 cm⁻¹ (82% K and 12% N) and 1.01 from that at 84 cm⁻¹ (74% K, 13% N and 11% Ca). The lowest vibration that adds 0.1 or more is at 66 cm⁻¹ (48% K and 43% N), and adds 0.21. The polar vibrations' mean frequency, weighted by what each adds and taken over inverse squares, is 109 cm⁻¹.", "The lowest optical vibration's kinetic energy is 34% N, 34% Ca and 25% K, and the highest one's 92% H.", "The lowest vibration at Γ, at 37 cm⁻¹, is too near zero to tell whether the crystal would distort.", "The structure's symmetry forbids piezoelectricity."], "on_the_method": {"known_error": "In our tests against measurements, in r²SCAN, electronic permittivities of main-group and closed-shell compounds were typically 4% too high (65 crystals), and static ones under 20 were 4% off (85, mostly measured at room temperature), but no tested crystal was molecular or hydrogen-bonded."}}, "run_times": {"this_property": ["r²SCAN DFPT Γ-point phonons, permittivity and Born charges with their ground state (44 atoms, 32 k-points, further k-points of its own for the field's response): 4.3 min on 16 vCPUs (Intel Xeon)."]}}